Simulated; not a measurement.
{"material": "amorphous Zn₇₈Ga₂₂ oxide", "nominal_atomic_percent": {"Ga": 10.43, "O": 52.61, "Zn": 36.97}, "how_its_cells_were_made": "The learned potential PET-MAD-S 1.6 cooled 6 melts of about 97 atoms (starting temperature 2800 to 3400 K) at 62 to 200 K/ps, with its pressure corrected to DFT's, to 45% of their starting temperature, and then to 300 K in a few ps. VASP, in r²SCAN+rVV10 without spin, then relaxed each glass's atoms and volume at 0 K. Springs kept the hot anions from pairing. So fast a quench leaves more disorder than a real glass has, and the composition may really crystallise or unmix.", "cell": "Number 5 of 6. One cell's values scatter about the glass's.", "atoms_in_the_cell": {"Ga": 10, "O": 50, "Zn": 35}, "structure": {"method": "A learned potential's quench, last relaxed in r²SCAN+rVV10 by our DFT code.", "cubic_cell_side_angstrom": 10.509, "positions_angstrom": {"Ga": [[8.29, 9.72, 10.16], [1.19, 8.36, 3.71], [0.6, 5.46, 1.89], [8.52, 3.99, 6.11], [5.86, 4.9, 9.51], [8.61, 3.81, 3.21], [2.81, 5.63, 10.34], [3.62, 3.64, 4.26], [0.7, 2.18, 9.49], [10.28, 1.53, 6.64]], "O": [[5.1, 6.95, 5.12], [5.07, 9.05, 6.89], [9.86, 5.22, 5.84], [4.02, 6.81, 0.63], [5.1, 9.53, 10.0], [5.06, 4.45, 3.29], [7.63, 0.29, 8.81], [7.48, 10.51, 1.16], [2.13, 8.01, 5.21], [6.36, 5.06, 0.74], [0.6, 0.91, 8.13], [7.85, 7.98, 9.92], [4.72, 2.2, 0.89], [1.77, 10.0, 3.07], [3.96, 4.46, 9.38], [2.32, 9.03, 8.01], [2.98, 2.21, 3.28], [3.01, 6.14, 7.12], [2.23, 9.33, 0.35], [10.13, 9.57, 10.5], [6.87, 4.8, 6.3], [1.38, 6.56, 9.66], [7.86, 7.62, 6.06], [10.38, 4.21, 3.02], [9.29, 0.18, 5.84], [3.04, 0.41, 5.29], [7.21, 9.89, 4.24], [10.08, 0.83, 2.68], [4.01, 3.4, 6.12], [8.24, 2.81, 4.73], [0.78, 2.37, 5.39], [9.92, 8.34, 4.28], [9.12, 2.82, 7.4], [1.33, 7.15, 2.31], [6.3, 3.23, 8.83], [4.76, 9.87, 2.32], [2.06, 4.57, 1.14], [9.51, 2.35, 10.19], [8.63, 5.39, 8.63], [5.87, 6.51, 8.62], [1.3, 3.67, 8.5], [7.91, 5.56, 3.49], [6.05, 1.36, 6.48], [10.23, 7.99, 7.91], [4.05, 1.06, 8.41], [7.71, 2.87, 1.99], [9.71, 6.23, 0.9], [6.41, 7.5, 1.84], [1.8, 1.58, 0.3], [2.37, 4.96, 4.31]], "Zn": [[5.09, 6.03, 2.04], [9.03, 6.66, 4.72], [0.96, 0.09, 1.29], [0.7, 4.22, 4.84], [8.88, 1.52, 1.33], [9.37, 8.83, 6.42], [7.52, 6.45, 7.5], [3.07, 9.32, 6.28], [0.55, 9.61, 8.73], [3.75, 8.65, 1.23], [3.2, 6.45, 5.09], [5.89, 3.24, 6.87], [6.25, 5.53, 4.56], [6.65, 9.24, 2.54], [9.18, 10.1, 3.81], [0.86, 7.93, 0.52], [5.94, 3.38, 1.77], [4.45, 2.5, 9.52], [9.44, 6.92, 9.51], [10.19, 4.53, 8.27], [3.26, 10.04, 9.35], [5.86, 10.43, 8.09], [1.55, 7.23, 7.79], [6.26, 8.6, 5.4], [1.2, 1.23, 3.94], [3.64, 0.23, 3.52], [7.48, 1.05, 5.29], [2.77, 2.76, 1.43], [8.01, 2.21, 8.97], [4.65, 7.18, 7.26], [4.01, 1.41, 6.5], [2.89, 4.27, 7.55], [5.55, 0.44, 0.78], [5.95, 7.78, 10.25], [7.9, 6.3, 1.48]]}}, "density": {"method": "The volume that VASP's r²SCAN+rVV10 gave after the learned potential's quench.", "known_error": "It was 4% from the measured density (root mean square) in 45 oxide glasses and dense films.", "g_per_cm3": 5.42}, "thermal_conductivity": {"method": "Calculated by the harmonic theory of Allen and Feldman, in r²SCAN+rVV10 without spin, by our plane-wave PAW DFT code. That relaxed the cell's atoms again at its volume, to 0.003 eV/Å, and found its force constants by perturbation theory, at 500 eV and Γ. They were interpolated to 4×4×4 wavevectors, with the long-ranged forces of the Born charges. A mode's diffusivity sums its couplings to the others by the heat flux, and we gave that sum's delta function a Gaussian's standard deviation of 0.97 meV, which is four spacings of the lower half of the modes. The modes have Bose–Einstein statistics, and the structure is frozen at every temperature. Anharmonicity, the long free paths of sound waves, any electrons' heat and a film's interfaces are left out.", "known_error": "It usually reads low, and it failed its check on films. For about 55 bulk oxide glasses at room temperature, it gave a median 0.8 of the measured value, and 0.65 to 1.1 for eight in ten. About a quarter of those were measured as diffusivities, which we multiplied by our own heat capacities. For 19 oxide and nitride films the median was 0.8 too, but that range was 0.5 to 1.6, and it predicted the changes between one laboratory's films no better than assuming none. In–Zn and In–Ga–Zn oxides read 0.45 to 0.75, and no oxide of Hf or Zr could be checked. Other temperatures are nearly unchecked, and the cold values can be much lower still, as Si₃N₄'s was at 100 K.", "at_300_k_w_per_m_k": 0.761, "along_x_y_and_z_at_300_k_w_per_m_k": [0.768, 0.773, 0.743], "by_temperature_w_per_m_k": {"100 K": 0.47, "150 K": 0.592, "200 K": 0.67, "250 K": 0.724, "300 K": 0.761, "400 K": 0.806, "500 K": 0.831, "600 K": 0.846}}, "dielectric_response": {"method": "Perturbation theory in r²SCAN+rVV10 by our DFT code, on a shifted 2×2×2 mesh, with the ions' part from the harmonic modes at Γ. One soft mode can dominate that part in a cell.", "known_error": "These weren't themselves checked against measurements. In 356 oxide cells both constants were a median 2% above those of a method in VASP, whose static constant erred by about 25% against measured oxides. That one was 1.6 to 1.8 times too high for five of nine films with much La or Zr, and only 0.4 to 0.6 of the four highest measured constants, those of Nb₂O₅, SrTa₂O₆, LaLuO₃ and a bismuth borate.", "electronic_dielectric_constant": 4.03, "static_dielectric_constant": 13.7, "mean_born_charges_e": {"Ga": 2.8, "O": -2.02, "Zn": 2.09}}, "notes_on_the_results": {"remarks": ["2 of the 6 melts showed Bragg peaks at first, and ended amorphous only when cooled again, faster."]}, "run_times": ["r²SCAN+rVV10 relaxation, perturbation theory with a field and Allen–Feldman sums in our DFT code (95 atoms): 691 s on 16 vCPUs (AMD EPYC)."]}